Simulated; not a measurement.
{"formula": "Ca2GeB2O7", "space_group": "P-42_1m", "property": "second-order optical susceptibility", "method": {"name": "r²SCAN perturbation theory to third order, for the electrons at low frequency with the ions held", "program": "The DFT code, with our own scripts for the figures over directions", "known_error": "In our tests on 17 crystals with gaps over 1.5 eV in r²SCAN, a main entry was typically 15% from the one measured with infrared light and at worst 3 times it, in NaNO₂, and small entries were far rougher."}, "notes": ["The response has local fields but no excitons, and keeps r²SCAN's own gap, which is about 5.3 eV on its k-mesh, though a mesh can miss the band edges.", "d is half of χ⁽²⁾, in Voigt's notation with x, y and z along a, b and c. Symmetry, and Kleinman's at low frequency, gives the entries that aren't listed, and all change sign in the inverted crystal.", "A powder's d is Kurtz and Perry's root mean square over orientations, which ignores phase matching. The largest d is a size, without its sign.", "Miller's ratio is the powder's d over the cube of the mean linear susceptibility.", "The remaining notes are on the crystal's structure and ground state.", "The gap in r²SCAN is typically 20 to 30% too narrow, by our tests."], "structure": {"cell": {"a": 7.247, "c": 4.814}, "sites": [["Ca", "4e", 0.1595, 0.6595, 0.4907], ["Ge", "2a", 0, 0, 0], ["B", "4e", 0.3687, 0.8687, 0.0459], ["O", "2c", 0, 0.5, 0.838], ["O", "4e", 0.355, 0.855, 0.76], ["O", "8f", 0.0792, 0.1851, 0.7978]], "relaxed_in": "r²SCAN", "starting_structure": "a guess, made by putting other elements into another crystal's structure, and relaxing or resizing it with learned potentials"}, "values": {"powder_d_pm_per_V": 0.03, "largest_d_with_pump_and_harmonic_polarised_alike_pm_per_V": 0.04, "light_polarised_for_that_d": "at θ = 55° from z and φ = 45° from x", "d_pm_per_V": {"d14": 0.03}, "refractive_indices_for_light_polarised": {"across c": 1.776, "along c": 1.745}, "miller_ratio_pm_per_V": 0.003}, "ground_state": {"method": "r²SCAN", "program": "dft", "energy_above_hull_meV_per_atom": 0, "magnetic_order": "none"}, "run_times": {"this_property": ["r²SCAN DFPT Raman tensors and χ⁽²⁾ with their ground state (24 atoms, 36 k-points, further k-points of its own for the field's response): 50 s on 16 vCPUs (AMD EPYC)."]}}